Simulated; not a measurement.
{"formula": "BaGa2O(BO3)2", "space_group": "R32", "property": "surface energy and band edges", "of": {"face": "(0 1 -1 2)", "terminations": ["BaO, with Ga at 0.56 Å beneath it as cut", "Ga, with O at 0.14 Å beneath it as cut"]}, "method": {"name": "r²SCAN on a slab", "program": "dft"}, "notes": ["The slab's two sides differ, so its energy and stress are their means, and any pair of numbers is in the order of the terminations.", "The slab is bare and stoichiometric. A learned potential (PET-OMat) chose its cut.", "The remaining notes are on the crystal's structure and ground state.", "The gap in r²SCAN is typically 20 to 30% too narrow, by our tests."], "caution": "Some of these results are doubtful; see the notes after them.", "values": {"mean_surface_energy_J_per_m2": null, "ionisation_energy_eV": null, "electron_affinity_eV": null}, "structure": {"cell": {"a": 5.034, "c": 25.68}, "sites": [["Ba", "3a", 0, 0, 0], ["Ga", "6c", 0, 0, 0.4321], ["B", "6c", 0, 0, 0.263], ["O", "3b", 0, 0, 0.5], ["O", "18f", 0.0357, 0.4297, 0.9327]], "relaxed_in": "r²SCAN", "starting_structure": "a calculated one from the Alexandria database", "slab": {"atoms": 60, "thickness_A": 20.6, "surface_cell": {"a": 5.03, "b": 9.04, "gamma": 90.0}}}, "ground_state": {"method": "r²SCAN", "program": "dft", "energy_above_hull_meV_per_atom": 55, "magnetic_order": "none"}, "notes_on_the_results": {"notes": ["As cut, the slab has an electric field inside, from a polar cut or from charge that passes between its sides, and it wasn't relaxed. Another termination of this face needn't have one. Such a field tilts a slab's levels, and makes its energy depend on its thickness. So its figures are unreliable, and none is given as a value.", "The cut breaks 6.6 Ba–O (2.70 Å) and 6.6 Ga–O (1.74 to 1.85 Å) bonds per nm², for the two new faces together.", "The remaining notes are on the crystal's structure and ground state.", "The crystal lies 55 meV per atom above another structure of this formula, a measured one (COD 6000028) in space group Cmcm."], "on_the_method": {"known_error": "None applies, since it gives no value."}}, "run_times": {"this_property": ["The learned potential PET-OMat, first guess at the structure, which DFT may not use (12 atoms): 10 s on 4 vCPUs (AMD EPYC).", "The learned potential PET-OMat, screening and relaxations of candidate slabs, 3 runs (at most 128 atoms): from 2.0 min (1 face) to 21 min (12 faces) on 16 vCPUs (AMD EPYC), summing to 27 min.", "r²SCAN relaxation in a fixed cell, 6 runs (8 k-points, cell with vacuum): from 17 s (36 atoms, 9 steps) to 64 s (48 atoms, 9 steps) on 16 vCPUs, summing to 4.3 min.", "r²SCAN single point, 6 runs: from 19 s (12 atoms, 56 k-points) to 59 s (36 atoms, 6 k-points, cell with vacuum) on 4 vCPUs (Intel Xeon), summing to 4.1 min.", "r²SCAN single point, 8 runs: from 15 s (36 atoms, 12 k-points, cell with vacuum) to 6.9 min (60 atoms, 66 k-points, cell with vacuum) on 16 vCPUs, summing to 13 min.", "r²SCAN single point with band energies, 3 runs (cell with vacuum): from 45 s (60 atoms, 8 k-points, bands at 18 k-points) to 72 s (72 atoms, 12 k-points, bands at 22 k-points) on 16 vCPUs (AMD EPYC), summing to 2.8 min.", "r²SCAN single point with band energies (12 atoms, 32 k-points, bands at 1 k-point): 8 s on 4 vCPUs (Intel Xeon).", "HSE06 single point, 3 runs: from 7 s (12 atoms, 32 k-points) to 57 s (36 atoms, 6 k-points, cell with vacuum) on 16 vCPUs (AMD EPYC), summing to 1.9 min.", "Together these used 13 vCPU-hours.", "These runs were for 4 cuts of its faces together."]}}